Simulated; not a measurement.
{"formula": "YSbS3", "space_group": "P2_1/m", "property": "point defect", "of": {"defect": "interstitial Sb"}, "method": {"name": "HSE06 supercell at one k-point, with the atoms held where r²SCAN+rVV10 left them after a search in PBEsol, and corrected for its size", "program": "VASP 6.6.1, with our DFT code for the band gap and the permittivities, our DFT code for the step to the valence-band top, and pydefect 0.10.1 for the correction", "known_error": "This sort of defect wasn't checked systematically, but donors' levels deeper than 0.1 eV were 0.3 eV from measured ones on average, and anion vacancies' 0.5 eV. Any check of this hybrid's levels against measurement, here or in the notes, used r²SCAN's step from the supercell's highest filled level to the valence-band top. None was repeated with the hybrid's own step, which is used here. That step is calculated in our DFT code, and is taken to be the same in VASP."}, "notes": ["Charges from +3 to +1 were calculated, in a supercell of 50 atoms whose images lie 11.0 Å apart. There, at one mean-value k-point, away from Γ, VASP relaxed 14 defect structures with PBEsol, and then, with r²SCAN+rVV10, the best at each charge that the defect held. A relaxation stops, often at its first step in the second functional, once it is predicted to gain under 4 meV more in the first or 8 meV in the second, and that gain is counted. One that runs out of steps may have up to 50 meV left. The size correction (after Kumagai and Oba) uses a static permittivity of 14 to 41 by axis.", "Only its likeliest places were calculated, so a lower one may have been missed. Only the nearest neighbours are listed, so longer bonds may be left out.", "The remaining notes are on the crystal's structure and ground state.", "Without spin–orbit coupling, a narrow gap in r²SCAN+rVV10 of a compound of Sb, Te, Hg or Tl can be too wide as well as too narrow."], "caution": "Some of these results are doubtful; see the notes after them.", "structure": {"cell": {"a": 7.529, "b": 3.992, "c": 7.664, "beta": 94.54}, "sites": [["Y", "2e", 0.0853, 0.25, 0.241], ["Sb", "2e", 0.4096, 0.25, 0.8234], ["S", "2e", 0.1298, 0.25, 0.6258], ["S", "2e", 0.462, 0.25, 0.3345], ["S", "2e", 0.8115, 0.25, 0.9727]], "relaxed_in": "r²SCAN+rVV10", "starting_structure": "a calculated one from the Alexandria database"}, "values": {"host_band_gap_eV": 1.38, "stable_charges": null, "transition_levels": [{"charges": "+3/+1", "above_valence_band_eV": 0.62, "below_conduction_band_eV": 0.76}, {"charges": "+1/0", "above_valence_band_eV": null, "below_conduction_band_eV": null}]}, "ground_state": {"method": "r²SCAN+rVV10", "program": "our DFT code", "energy_above_hull_meV_per_atom": 32, "magnetic_order": "none"}, "notes_on_the_results": {"notes": ["VASP then ran HSE06 on three of the defect's structures and on the perfect cell, with the atoms held. Those are the states that were stable in r²SCAN or might become so, and the hybrid hasn't tested any other charge. The valence-band top is the perfect cell's highest level, moved by HSE06's own step from its k-point to the true top, and the gap of 1.4 eV is HSE06's by our DFT code. These values leave out spin–orbit coupling, which narrows the ground state's gap by 0.02 eV. The step from the perfect cell's highest filled level to the valence-band top is 0.37 eV, by two HSE06 runs in our DFT code on r²SCAN+rVV10's structures: the perfect supercell at its one k-point, and the crystal's own cell on a k-mesh. Having only one k-point shifts that level, usually downwards through the exact exchange, and counting the step from it cancels that error.", "The study in r²SCAN has these doubts. No charge more negative than +1 was calculated. The defect may rearrange again to take more carriers, so which of those are stable isn't known. The hybrid ran only on its structures, so a level beside a charge of 0 isn't settled here either.", "As the Fermi level rises through the gap, the defect's charge seems to go from +3 to +1, then 0. (+3/+1) lies 0.62 eV above the valence-band top and 0.76 eV below the conduction-band bottom. It takes more than one electron at once (negative U), and there the charge +2 lies 0.64 eV higher. (+1/0) is shallow: no supercell had that charge, and a hydrogen-like model with a calculated band mass of 0.8 free-electron masses binds it by roughly 0.018 eV. No negative state was found to be stable in the gap.", "Counting from the valence-band top, the study from r²SCAN+rVV10's energies, in the same gap, has (+3/+1) at 0.65 eV; (+1/0) shallow, about 0.018 eV from the conduction-band bottom by a hydrogen-like model. Not all of that study's levels are settled.", "At a charge of +3, it has 4 S at 2.37 to 2.88 Å. At a charge of +1, it has 3 S at 2.43 to 2.87 Å and 1 Sb at 2.76 Å, and one S atom has moved 1.1 Å away from it.", "At a charge of +1 at least one starting structure didn't settle, or rearranged the whole cell, and is left out. No run was made at a charge of 0, so a deeper state there isn't ruled out. No run was made at a negative charge, since the search stops where PBEsol shows no level of the defect's own for more electrons, so such a state isn't ruled out. The search stops at a charge of +3, though the defect has more electrons to lose. So a level may be missing where the Fermi level is low.", "The remaining notes are on the crystal's structure and ground state.", "The crystal's relaxation moved far from the starting structure.", "The crystal's strongest bonds, judged by their lengths, formed layers before its relaxation, and now form a three-dimensional network."]}, "run_times": {"this_property": ["Our DFT code, r²SCAN single point, 2 runs (10 atoms): 9 s (40 k-points) and 15 s (168 k-points) on 4 vCPUs (AMD EPYC).", "Our DFT code, r²SCAN single point with band energies (10 atoms, 40 k-points, bands at 93 k-points): 6 s on 16 vCPUs (AMD EPYC).", "Our DFT code, r²SCAN single point with band energies (10 atoms, 40 k-points, bands at 11 k-points): 7 s on 4 vCPUs (AMD EPYC).", "Our DFT code, HSE06 single point with band energies (10 atoms, 72 k-points, bands at 1 k-point): 77 s on 16 vCPUs (Intel Xeon).", "Our DFT code, r²SCAN single point with band energies (10 atoms, 96 k-points, bands at 4 k-points): 10 s on 4 vCPUs (Intel Xeon).", "Our DFT code, r²SCAN DFPT Γ-point phonons, permittivity and Born charges with their ground state (10 atoms, 90 k-points, further k-points of its own for the field's response): 66 s on 16 vCPUs (Intel Xeon).", "pydefect, finite-size charge corrections, 20 runs: 2 to 3 s each on 4 vCPUs, summing to 45 s.", "Our DFT code, HSE06 single point of the perfect supercell for the step to the valence-band top (50 atoms, 1 k-point): 14 s on 16 vCPUs (Intel Xeon).", "Our DFT code, HSE06 single point with band edges for the step to the valence-band top (10 atoms, 112 k-points): 18 s on 16 vCPUs (Intel Xeon).", "Its runs, timed or not, include those on the perfect crystal, and the semilocal search for the defect's structures."]}}